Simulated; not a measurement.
{"formula": "Ag2Cu2AsO6", "space_group": "C2/m", "property": "magnetic ground state among collinear orders", "method": {"name": "r²SCAN+U (U = 3 eV on Cu)", "program": "dft", "known_error": "It can choose the wrong order, or give one to a crystal that really has none, and on three antiferromagnets of divalent Cu in our tests, r²SCAN with a U made the strongest coupling 1.3 to 1.9 times the measured one. Its competing phases and elements may have used any of our builds. Put on one zero, their energies agreed within 0.13 meV per atom in nine of ten, but about one magnetic run in fifty ended in another state."}, "notes": ["The moments are spins alone, and a site's is that within a sphere whose radius is about 0.4 of its atom's shortest bond.", "A label such as O2 counts that element's sites, in the structure's order."], "caution": "Some of these results are doubtful; see the notes after them.", "values": {"magnetic_order": "antiferromagnetic", "kind_of_order_is_decided_in_this_method": true, "net_moment_μB_per_formula_unit": 0.0, "site_moments_μB": {"Ag": [0.08, -0.08], "Cu": [0.7, -0.7], "O2": [0.12, -0.12]}, "list_of_orders": [{"order": "the ground state's order (spins opposed in all of the Cu–Cu pairs at 2.87 Å, none at 3.03 Å and none at 5.89 Å)", "energy_meV_per_magnetic_atom": -5.2}, {"order": "spins opposed in none of the Cu–Cu pairs at 2.87 Å, half at 3.03 Å and all at 5.89 Å", "energy_meV_per_magnetic_atom": -5.2}, {"order": "spins opposed in all of the Cu–Cu pairs at 2.87 Å, none at 3.03 Å and all at 5.89 Å", "energy_meV_per_magnetic_atom": -2.6}, {"order": "spins opposed in none of the Cu–Cu pairs at 2.87 Å, none at 3.03 Å and all at 5.89 Å", "energy_meV_per_magnetic_atom": -1.0}, {"order": "parallel spins", "energy_meV_per_magnetic_atom": 0}]}, "structure": {"cell": {"a": 5.343, "b": 8.609, "c": 5.858, "beta": 100.51}, "sites": [["Ag", "4g", 0, 0.1645, 0], ["Cu", "4h", 0, 0.3339, 0.5], ["As", "2c", 0, 0, 0.5], ["O", "4i", 0.2736, 0, 0.3449], ["O", "8j", 0.1575, 0.1567, 0.6893]], "relaxed_in": "r²SCAN+U (U = 3 eV on Cu)", "starting_structure": "a calculated one from the Alexandria database"}, "ground_state": {"method": "r²SCAN+U", "program": "dft", "energy_above_hull_meV_per_atom": 59}, "notes_on_the_results": {"notes": ["By their coarse meshes of k-points, the list's energies can be several meV off.", "Spins are opposed in all of the Cu–Cu pairs at 2.86 Å and in none at 3.04 Å. The spins form (010) layers 1.4 to 2.9 Å apart, two up and two down.", "This is the lowest state found from 20 collinear starts. The list's distances and energies, per Cu, are from rougher runs with fewer k-points, on the structure relaxed from parallel spins. With the two compared states relaxed and with the full k-points, this state lies 6.9 meV per Cu below parallel spins. The list leaves out further states, from −0.5 up.", "The electrons with a U may settle in several states, and this is the lowest that a search found in this cell.", "The ground state's Fermi level lies about 0.3 eV below a gap of about 1.2 eV, with 2 holes between them for every 22 atoms.", "The crystal comes out as a metal with its U, which suits insulators: a U favours moments, and an order of charges or orbitals that would open a gap can be missed."]}}